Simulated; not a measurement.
{"formula": "La2MgTe4", "space_group": "I-42d", "property": "piezoelectric response", "method": {"name": "r²SCAN+rVV10, from the Berry phases and stresses of strained cells, the Born charges and the vibrations at Γ, at 0 K, with the response to a field in r²SCAN", "program": "dft", "known_error": "In our tests of r²SCAN on three crystals like wurtzite, d₃₃ was 2 to 20% from the measured one, and a soft crystal's coefficients, or those whose electrons' and atoms' parts largely cancel, can be much further off."}, "notes": ["The values leave out spin–orbit coupling.", "The remaining notes are on the crystal's structure and ground state.", "The gap in r²SCAN+rVV10 is typically 20 to 30% too narrow, by our tests.", "With spin–orbit coupling a gap in r²SCAN+rVV10 is usually too narrow, so it needn't be nearer the real one than the gap without."], "structure": {"cell": {"a": 9.357, "c": 10.041}, "sites": [["Mg", "4a", 0, 0, 0], ["La", "8d", 0.379, 0.25, 0.125], ["Te", "16e", 0.0692, 0.1986, 0.3058]], "relaxed_in": "r²SCAN+rVV10", "starting_structure": "a guess, made by putting other elements into a known structure and scaling its cell"}, "values": {"largest_longitudinal_e_C_per_m2": null, "largest_longitudinal_d_pC_per_N": null, "largest_shear_d_pC_per_N": null, "size_of_hydrostatic_d_pC_per_N": null, "largest_longitudinal_g_mV_m_per_N": null, "largest_thickness_coupling_k2_percent": null, "largest_shear_thickness_coupling_k2_percent": null, "largest_clamped_film_e31f_C_per_m2": null, "largest_harvesting_figure_GPa": null, "e_C_per_m2": null, "d_pC_per_N": null}, "ground_state": {"method": "r²SCAN+rVV10", "program": "dft", "energy_above_hull_meV_per_atom": 87, "magnetic_order": "none"}, "notes_on_the_results": {"notes": ["No reliable coefficients were found. A vibration at Γ is imaginary, at 87i cm⁻¹, so in r²SCAN+rVV10 the crystal would distort, unless zero-point motion or heat holds it. The response to a strain is given only at a minimum. That vibration's kinetic energy is 98% Mg. Moving the atoms along the vibration at 87i cm⁻¹ would lower the space group to I2_12_12_1."]}, "run_times": {"this_property": ["r²SCAN+rVV10 finite-difference Γ-point phonons with their ground state (14 atoms, 75 k-points): 3.7 min on 16 vCPUs (Intel Xeon).", "r²SCAN DFPT permittivity and Born charges with their ground state (14 atoms, 75 k-points, further k-points of its own for the field's response): 60 s on 16 vCPUs (Intel Xeon).", "Together these used 75 vCPU-minutes."]}}